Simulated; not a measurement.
{"formula": "Y2Ru3Ge", "space_group": "R-3m", "property": "Mössbauer parameters", "of": {"nucleus": "99Ru"}, "method": {"name": "r²SCAN", "program": "dft", "known_error": "In our tests its isomer shifts missed 11 measured ones by 0.06 mm/s on average, of a range of 1.9."}, "notes": ["The parameters are for atoms at rest. Velocities are for the γ ray of 89.4 keV. The coupling is eQVzz, for the excited level's tabulated quadrupole moment Q of +231 mb (Stone, IAEA, INDC(NDS)-0833, 2021).", "The hyperfine field rests on the calculated magnetic order, leaves out its orbital and dipolar parts, which can be as large, and isn't given as a value. In our tests on two oxides, with parallel spins, it was 0.9 and 2.9 times the measured one.", "The isomer shift is against Ru metal, from the density at the nucleus by a straight line that is fitted to the measured shifts of 11 sites. Four of those are complex ions, which we calculated in salts of our own choice. We haven't compared this nucleus's calculated couplings with measured ones.", "The gradients are those of the magnetic state, whose order, uneven filling of the orbitals or slight distortion can give a site a gradient or an asymmetry that the structure's symmetry forbids.", "Where the asymmetry is near 1, the signs and Vzz's axis say little.", "The remaining notes are on the crystal's structure and ground state.", "r²SCAN can give a metal moments that are too large, or that the real one lacks, and can choose the wrong order."], "caution": "The crystal's structure or ground state is in some doubt; see the notes after the results.", "values": {"sites": {"Ru": {"isomer_shift_mm_per_s": -0.12, "quadrupole_coupling_mm_per_s": 0.5, "Vzz_1e21_V_per_m2": 6.41, "asymmetry": 0.92, "Vzz_axis": "along c", "contact_hyperfine_field_T": null}}}, "structure": {"cell": {"a": 5.437, "c": 12.531}, "sites": [["Y", "6c", 0, 0, 0.3752], ["Ru", "9d", 0.5, 0, 0.5], ["Ge", "3a", 0, 0, 0]], "relaxed_in": "r²SCAN", "starting_structure": "a calculated one from the Alexandria database"}, "ground_state": {"method": "r²SCAN", "program": "dft", "energy_above_hull_meV_per_atom": 85, "magnetic_order": "ferromagnetic", "kind_of_order_is_decided_in_this_method": false}, "notes_on_the_results": {"notes": ["At Ru the calculation gives a contact hyperfine field of −19.4 T, counted as positive along the crystal's net spin moment.", "By Löwdin's projections, Ru's d orbitals hold 7.37 electrons, and dxy + dx²−y² − (dxz + dyz)/2 − dz² is −0.11, with z along the axis of Vzz. These counts move charge from anions to cations, so they compare only between sites with like neighbours, and to about 0.03 electron. A positive imbalance makes Vzz more positive, but uneven p orbitals, which aren't counted, often outweigh it.", "The remaining notes are on the crystal's structure and ground state.", "The magnetic order is undecided, since the lowest states are too close to rank with confidence.", "The ground state leaves out spin–orbit coupling, which is strong on Ru, and can change or remove the moments, and with them the order and any gap."]}, "run_times": {"this_property": ["r²SCAN single point with electric field gradients, 2 runs (6 atoms, spin-polarised): 55 s (12×12×12 k-mesh) and 2.0 min (16×16×16 k-mesh) on 16 vCPUs (Intel Xeon).", "r²SCAN single point (6 atoms, 1,024 k-points, spin-polarised): 1.7 min on 4 vCPUs (Intel Xeon).", "Together these used 54 vCPU-minutes."]}}